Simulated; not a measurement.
{"material": "amorphous Zn₀.₉Ti₀.₁O₁.₁ on monolayer MoS₂", "family": "amorphous insulators on monolayer channels", "design": {"channel": "MoS2", "host": "Zn", "guest": "Ti", "share": 0.1, "nitrogen": 0}, "what": "one periodic stack of amorphous Zn₀.₉Ti₀.₁O₁.₁ and monolayer MoS₂, with two interfaces", "formula": "Mo12Ti7Zn63H8O81S24", "method": "A stack is periodic, with one perfect trigonal prismatic sheet of 12 formula units between the two faces of a film of the insulator. The film was melted and quenched alone by the learned potential PET-MAD, with every mass set to 25 u, and four hydrogens on each face, which extra anions balance (two H₂O in an oxide). Restraints kept it within 21 Å, the anions apart, and each hydrogen on an anion near its face. That potential, with D3's dispersion, laid the sheet on the film and set the stack's height. Then r²SCAN+rVV10 relaxed its atoms for up to about eight steps at Γ, and r²SCAN at one other k-point lined up the sheet and the film's middle by the potentials at their atoms. The insulator's edges are medians over 6 cells of the glass alone, which PET-MAD quenched and r²SCAN relaxed. They are from PBE0 with 1/ε∞ of exact exchange, in one snapshot of PET-MAD's zero-point and 300 K vibrations. The sheet is cut from the 2H crystal, as r²SCAN+rVV10 relaxes that. Its edges are the free sheet's in HSE06, each moved as spin–orbit coupling moves r²SCAN's. The code is our DFT code, but for the crystal, the spin–orbit shifts and the glass's ε∞, which are VASP's.", "check_against_measurements": {"summary": "This method failed its check, against 20 barriers for holes by photoemission on MoS₂ and WS₂ of one or more layers. A change of insulator was 1.31 eV off (root mean square), where 0.5 was allowed and predicting no change gives 1.28. The values were 1.0 eV off, and the worst, one each of TiO₂ and ZnO, 2.5 eV. Three changes of channel on silica were 0.95 eV off, against 0.57. Six conduction edges by internal photoemission were from 0.4 eV too low to 1.4 eV too high. These figures are from before hydrogen was tethered to the anions in the melt. The channel's gap, which the barrier for electrons subtracts, is unchecked, as are the density, the permittivity and the bonds.", "properties": {}}, "caveats": ["The barriers rest on the dipoles of the film's faces, which the potential and the assumed amount of hydrogen set, and the standard errors leave that out. The potential feels no long-range field, and nothing keeps a film unpolarised. So a stack's barriers are for the film's middle, between faces whose own can differ by 2 eV. An insulator that is grown on a sheet may meet it quite differently, and its screening of the sheet's gap isn't included.", "A stack has a gap if r²SCAN gives it over 0.3 eV at its one k-point. The others are averaged in, and the mean is unsound if they are the majority.", "By our own rule, a cell is partly crystallised if its cations' strongest Bragg peak is over half a perfect crystal's. Glassy ones have 0.15 to 0.4 of it, and some lie between.", "The hybrid's gaps of these glasses can miss those of real films by about 2 eV either way. Silica's is 9.9 eV against a measured 8.9 (Afanas'ev and Stesmans, 2000).", "The quick quench leaves defects in some films, such as molecules of water, or silicon with under four anions."], "against_photoemission": "This very pair wasn't compared. In the check's ZnO on multilayer MoS₂, the barrier for holes is 2.50 eV below one group's measured value. This design may miss by another amount.", "this_stack": {"electron_barrier_ev": 0.682, "hole_barrier_ev": 0.612, "r2scan_gap_at_one_k_point_ev": 1.713}, "mean_of_all_stacks": {"electron_barrier_ev": 0.715, "hole_barrier_ev": 0.578, "percent_with_a_gap": 100.0}, "partly_crystallised": false, "strongest_bragg_peak_of_the_cations": 0.193, "closest_pair_across_without_hydrogen": {"atoms": "S–O", "angstrom": 2.85}, "hydrogens_on_no_anion": 0, "oxygens_with_two_or_more_hydrogens": 0, "quench_ps": 16.5, "structure_from_learned_potential": {"lattice_angstrom": [[11.0, 0.0, 0.0], [-5.5, 9.526, 0.0], [0.0, 0.0, 27.237]], "sites_fractional": [["Mo", 0.1792, 0.7047, 0.0535], ["S", 0.8455, 0.3707, 0.9962], ["S", 0.8466, 0.3719, 0.11], ["Mo", 0.3457, 0.0383, 0.0539], ["S", 0.0128, 0.7048, 0.9959], ["S", 0.0124, 0.7076, 0.1094], ["Mo", 0.1793, 0.205, 0.0536], ["S", 0.843, 0.8698, 0.9973], ["S", 0.8476, 0.8737, 0.1096], ["Mo", 0.3451, 0.537, 0.0544], ["S", 0.0127, 0.2045, 0.9962], ["S", 0.013, 0.2054, 0.1108], ["Mo", 0.5109, 0.8699, 0.0547], ["S", 0.1797, 0.5375, 0.9968], ["S", 0.1767, 0.537, 0.1108], ["Mo", 0.5113, 0.3705, 0.0537], ["S", 0.181, 0.0396, 0.9962], ["S", 0.1785, 0.0381, 0.1107], ["Mo", 0.6774, 0.7028, 0.0543], ["S", 0.3456, 0.3719, 0.9968], ["S", 0.3454, 0.3703, 0.1111], ["Mo", 0.8469, 0.0397, 0.0536], ["S", 0.511, 0.7036, 0.9975], ["S", 0.5119, 0.7037, 0.1118], ["Mo", 0.6785, 0.2056, 0.0538], ["S", 0.3467, 0.8719, 0.997], ["S", 0.3442, 0.8715, 0.1112], ["Mo", 0.8453, 0.5377, 0.0531], ["S", 0.5116, 0.2045, 0.9967], ["S", 0.5117, 0.205, 0.111], ["Mo", 0.0139, 0.873, 0.0527], ["S", 0.6777, 0.5375, 0.9965], ["S", 0.6787, 0.5358, 0.1106], ["Mo", 0.0121, 0.3703, 0.0533], ["S", 0.6774, 0.038, 0.9982], ["S", 0.6799, 0.0391, 0.111], ["Zn", 0.9288, 0.9213, 0.6052], ["Zn", 0.2243, 0.9538, 0.2821], ["Zn", 0.6955, 0.8253, 0.3892], ["O", 0.3001, 0.7218, 0.348], ["O", 0.6858, 0.1996, 0.5629], ["Zn", 0.7625, 0.3926, 0.5911], ["O", 0.3312, 0.7908, 0.8706], ["O", 0.3357, 0.5057, 0.326], ["O", 0.811, 0.6397, 0.2969], ["Zn", 0.2926, 0.0127, 0.7754], ["O", 0.4015, 0.9897, 0.62], ["Zn", 0.641, 0.6197, 0.5719], ["O", 0.9414, 0.5633, 0.1986], ["Zn", 0.0773, 0.4226, 0.4668], ["O", 0.3785, 0.123, 0.2619], ["O", 0.0018, 0.688, 0.8235], ["O", 0.3531, 0.1591, 0.5423], ["Zn", 0.7238, 0.0532, 0.678], ["Zn", 0.9635, 0.9558, 0.7215], ["Zn", 0.8594, 0.7995, 0.5008], ["Zn", 0.5117, 0.3362, 0.5173], ["O", 0.2434, 0.3864, 0.5879], ["O", 0.7468, 0.067, 0.4958], ["O", 0.4078, 0.7563, 0.4417], ["Zn", 0.0982, 0.6199, 0.3267], ["Zn", 0.0167, 0.2645, 0.6771], ["O", 0.2231, 0.8563, 0.4474], ["Zn", 0.1424, 0.9761, 0.4229], ["O", 0.6611, 0.5148, 0.8203], ["O", 0.407, 0.251, 0.654], ["Zn", 0.6396, 0.1184, 0.3593], ["O", 0.2199, 0.4543, 0.4182], ["Zn", 0.3973, 0.6807, 0.2886], ["O", 0.1141, 0.75, 0.2719], ["O", 0.0324, 0.2615, 0.512], ["Zn", 0.1525, 0.5439, 0.7267], ["O", 0.4488, 0.8948, 0.5296], ["O", 0.1302, 0.0315, 0.6044], ["Zn", 0.568, 0.4438, 0.6589], ["Zn", 0.3378, 0.5315, 0.7858], ["O", 0.5403, 0.4721, 0.7302], ["Zn", 0.9826, 0.8477, 0.8314], ["Zn", 0.7408, 0.2415, 0.4838], ["O", 0.8583, 0.107, 0.2616], ["Zn", 0.4878, 0.4707, 0.3375], ["Zn", 0.9727, 0.6445, 0.5433], ["Zn", 0.5223, 0.8621, 0.8481], ["O", 0.8454, 0.8569, 0.7844], ["Zn", 0.5785, 0.8496, 0.4915], ["O", 0.5333, 0.6363, 0.3889], ["Zn", 0.4791, 0.0845, 0.5503], ["O", 0.2821, 0.1753, 0.4141], ["Zn", 0.8164, 0.3812, 0.7049], ["Ti", 0.2745, 0.7821, 0.4973], ["O", 0.4879, 0.4089, 0.458], ["O", 0.3468, 0.6229, 0.7195], ["O", 0.1816, 0.0221, 0.8339], ["O", 0.8981, 0.1006, 0.7161], ["O", 0.9058, 0.1973, 0.6148], ["O", 0.6451, 0.9458, 0.6149], ["Zn", 0.4482, 0.811, 0.7478], ["Zn", 0.3328, 0.5628, 0.5507], ["O", 0.5585, 0.214, 0.4717], ["O", 0.5426, 0.6002, 0.6365], ["O", 0.6595, 0.1815, 0.6989], ["Zn", 0.104, 0.5935, 0.6298], ["Ti", 0.3562, 0.6212, 0.3936], ["Zn", 0.0535, 0.3567, 0.5743], ["O", 0.984, 0.1775, 0.8259], ["Zn", 0.9383, 0.7202, 0.233], ["Zn", 0.9113, 0.0808, 0.3569], ["O", 0.6254, 0.8791, 0.7171], ["O", 0.8944, 0.385, 0.4498], ["O", 0.3108, 0.8529, 0.7708], ["Zn", 0.9104, 0.5585, 0.4328], ["O", 0.3059, 0.6645, 0.2267], ["Zn", 0.4404, 0.8396, 0.605], ["Zn", 0.2637, 0.2182, 0.6999], ["Ti", 0.4744, 0.2518, 0.4178], ["Zn", 0.8849, 0.6766, 0.6486], ["Zn", 0.6487, 0.6192, 0.256], ["Zn", 0.6676, 0.6891, 0.7979], ["Zn", 0.3232, 0.8925, 0.3837], ["O", 0.1519, 0.9035, 0.3563], ["O", 0.6487, 0.0281, 0.8077], ["O", 0.0158, 0.92, 0.2715], ["O", 0.4681, 0.0865, 0.3829], ["O", 0.0056, 0.441, 0.6835], ["Zn", 0.633, 0.1688, 0.7743], ["Zn", 0.1776, 0.2668, 0.3959], ["O", 0.7065, 0.9899, 0.3546], ["Zn", 0.0348, 0.1027, 0.2617], ["Zn", 0.282, 0.2337, 0.5947], ["O", 0.1579, 0.0664, 0.7432], ["Zn", 0.1678, 0.9996, 0.5318], ["O", 0.0429, 0.4526, 0.2838], ["Zn", 0.3392, 0.522, 0.6552], ["O", 0.7747, 0.7119, 0.2013], ["Zn", 0.5722, 0.6025, 0.4617], ["O", 0.523, 0.6566, 0.5271], ["O", 0.8728, 0.6385, 0.4851], ["O", 0.5056, 0.7044, 0.8072], ["O", 0.9423, 0.9238, 0.889], ["O", 0.9659, 0.4825, 0.5773], ["Zn", 0.3421, 0.2711, 0.2458], ["O", 0.5905, 0.7519, 0.2765], ["Zn", 0.4989, 0.1438, 0.6624], ["Zn", 0.649, 0.759, 0.6748], ["O", 0.8523, 0.7261, 0.5759], ["O", 0.7182, 0.8107, 0.4599], ["O", 0.0792, 0.7399, 0.656], ["Ti", 0.9662, 0.8019, 0.3295], ["Zn", 0.7715, 0.989, 0.7708], ["Zn", 0.1996, 0.9029, 0.621], ["Ti", 0.9334, 0.0899, 0.4853], ["O", 0.8625, 0.9823, 0.5508], ["Zn", 0.1096, 0.5927, 0.2278], ["O", 0.8203, 0.3577, 0.7797], ["Zn", 0.1668, 0.3746, 0.2903], ["O", 0.7272, 0.2832, 0.3187], ["O", 0.8531, 0.8313, 0.6697], ["O", 0.0919, 0.2032, 0.3312], ["O", 0.9506, 0.6178, 0.3669], ["O", 0.3285, 0.3544, 0.8034], ["O", 0.1454, 0.5146, 0.7981], ["Zn", 0.8578, 0.0344, 0.8683], ["O", 0.6134, 0.4299, 0.5737], ["Zn", 0.7136, 0.9379, 0.2811], ["Zn", 0.1869, 0.7108, 0.8189], ["Zn", 0.9758, 0.3354, 0.8034], ["O", 0.7612, 0.4774, 0.6591], ["Zn", 0.7673, 0.4717, 0.3376], ["Ti", 0.5023, 0.3799, 0.7851], ["Ti", 0.768, 0.0787, 0.5726], ["O", 0.1981, 0.593, 0.5072], ["O", 0.5796, 0.3847, 0.37], ["Zn", 0.8381, 0.5239, 0.8098], ["O", 0.8818, 0.8744, 0.3645], ["Zn", 0.1514, 0.1755, 0.8048], ["O", 0.5258, 0.4207, 0.269], ["O", 0.2994, 0.6506, 0.6123], ["O", 0.0355, 0.979, 0.4815], ["O", 0.4739, 0.2001, 0.7765], ["O", 0.9756, 0.1456, 0.4231], ["Zn", 0.5749, 0.26, 0.2713], ["O", 0.166, 0.8174, 0.5452], ["O", 0.7262, 0.2988, 0.2227], ["O", 0.677, 0.9168, 0.8953], ["Zn", 0.8605, 0.2824, 0.2695], ["O", 0.1804, 0.2734, 0.2328], ["O", 0.2088, 0.3512, 0.6922], ["H", 0.3508, 0.6494, 0.199], ["H", 0.7001, 0.2447, 0.1929], ["H", 0.8588, 0.4718, 0.2059], ["H", 0.7808, 0.8003, 0.1942], ["H", 0.8795, 0.8566, 0.9127], ["H", 0.2107, 0.0284, 0.8676], ["H", 0.3108, 0.7429, 0.9017], ["H", 0.6617, 0.9514, 0.926]]}, "structure_after_r2scan": {"lattice_angstrom": [[11.0, 0.0, 0.0], [-5.5, 9.526, 0.0], [0.0, 0.0, 27.237]], "sites_fractional": [["Mo", 0.1387, 0.7359, 0.0547], ["S", 0.805, 0.4027, 0.997], ["S", 0.805, 0.403, 0.111], ["Mo", 0.3053, 0.0691, 0.0553], ["S", 0.9726, 0.7371, 0.9972], ["S", 0.9726, 0.7362, 0.1118], ["Mo", 0.1386, 0.2359, 0.0552], ["S", 0.806, 0.9025, 0.9985], ["S", 0.8055, 0.9029, 0.1123], ["Mo", 0.3058, 0.5692, 0.0546], ["S", 0.9718, 0.2348, 0.9974], ["S", 0.9723, 0.2368, 0.1126], ["Mo", 0.4714, 0.9017, 0.0554], ["S", 0.139, 0.5693, 0.9972], ["S", 0.1386, 0.5686, 0.1116], ["Mo", 0.4715, 0.4023, 0.0544], ["S", 0.1393, 0.0696, 0.9978], ["S", 0.139, 0.0697, 0.1129], ["Mo", 0.6385, 0.7354, 0.055], ["S", 0.3045, 0.402, 0.9973], ["S", 0.3059, 0.4029, 0.1123], ["Mo", 0.8059, 0.0697, 0.0552], ["S", 0.4723, 0.7363, 0.9975], ["S", 0.4722, 0.735, 0.1124], ["Mo", 0.6381, 0.2368, 0.0547], ["S", 0.3059, 0.9029, 0.9978], ["S", 0.3045, 0.9016, 0.1127], ["Mo", 0.8055, 0.5698, 0.0545], ["S", 0.4709, 0.2351, 0.9974], ["S", 0.4721, 0.2369, 0.1125], ["Mo", 0.973, 0.9031, 0.0551], ["S", 0.6384, 0.5696, 0.9971], ["S", 0.6376, 0.5675, 0.1118], ["Mo", 0.9717, 0.4022, 0.0544], ["S", 0.6379, 0.0696, 0.9988], ["S", 0.6387, 0.0701, 0.1125], ["Zn", 0.9353, 0.9103, 0.604], ["Zn", 0.2342, 0.9444, 0.2817], ["Zn", 0.7002, 0.8145, 0.3879], ["O", 0.3099, 0.7109, 0.3468], ["O", 0.6933, 0.1879, 0.5637], ["Zn", 0.7724, 0.3823, 0.5908], ["O", 0.3391, 0.798, 0.8695], ["O", 0.3445, 0.4935, 0.3247], ["O", 0.8222, 0.6292, 0.2954], ["Zn", 0.3034, 0.0172, 0.7784], ["O", 0.4115, 0.979, 0.6196], ["Zn", 0.6519, 0.6119, 0.5718], ["O", 0.9529, 0.5575, 0.1961], ["Zn", 0.0878, 0.4134, 0.4662], ["O", 0.3877, 0.1149, 0.262], ["O", 0.0137, 0.6941, 0.824], ["O", 0.3594, 0.1463, 0.5403], ["Zn", 0.729, 0.0485, 0.6777], ["Zn", 0.9875, 0.9623, 0.7196], ["Zn", 0.8668, 0.7908, 0.4998], ["Zn", 0.5174, 0.3254, 0.5174], ["O", 0.2506, 0.3752, 0.5879], ["O", 0.7564, 0.0593, 0.4953], ["O", 0.4152, 0.7412, 0.4412], ["Zn", 0.1076, 0.611, 0.3259], ["Zn", 0.0279, 0.2534, 0.6723], ["O", 0.2274, 0.8383, 0.4461], ["Zn", 0.1535, 0.9643, 0.4223], ["O", 0.6765, 0.5248, 0.8102], ["O", 0.4088, 0.2345, 0.6495], ["Zn", 0.6466, 0.1087, 0.359], ["O", 0.2272, 0.4419, 0.4168], ["Zn", 0.4049, 0.6684, 0.2872], ["O", 0.1288, 0.7409, 0.2697], ["O", 0.0439, 0.2516, 0.511], ["Zn", 0.17, 0.5047, 0.7261], ["O", 0.4574, 0.8832, 0.529], ["O", 0.1354, 0.0171, 0.6015], ["Zn", 0.5746, 0.4263, 0.6536], ["Zn", 0.3566, 0.5398, 0.7942], ["O", 0.5037, 0.4042, 0.7263], ["Zn", 0.9901, 0.8515, 0.8343], ["Zn", 0.7506, 0.2324, 0.4817], ["O", 0.8663, 0.0945, 0.2587], ["Zn", 0.4991, 0.4619, 0.3371], ["Zn", 0.9797, 0.6359, 0.5438], ["Zn", 0.5328, 0.8701, 0.8494], ["O", 0.8658, 0.8621, 0.7819], ["Zn", 0.5867, 0.8388, 0.4907], ["O", 0.5414, 0.6233, 0.3879], ["Zn", 0.4877, 0.0745, 0.5492], ["O", 0.2902, 0.164, 0.4133], ["Zn", 0.8279, 0.3739, 0.7046], ["Ti", 0.2826, 0.7683, 0.4968], ["O", 0.4956, 0.3983, 0.4572], ["O", 0.3679, 0.6159, 0.7239], ["O", 0.1876, 0.0226, 0.8374], ["O", 0.9078, 0.0957, 0.713], ["O", 0.9168, 0.1876, 0.6118], ["O", 0.6567, 0.934, 0.6156], ["Zn", 0.4522, 0.8076, 0.7448], ["Zn", 0.3438, 0.5512, 0.5515], ["O", 0.5685, 0.2053, 0.4713], ["O", 0.5592, 0.5944, 0.6386], ["O", 0.6634, 0.1737, 0.7012], ["Zn", 0.1135, 0.5845, 0.6314], ["Ti", 0.3642, 0.6085, 0.3924], ["Zn", 0.0633, 0.3513, 0.5727], ["O", 0.9965, 0.1836, 0.8271], ["Zn", 0.9516, 0.7136, 0.2324], ["Zn", 0.9176, 0.0698, 0.356], ["O", 0.634, 0.8755, 0.7182], ["O", 0.9061, 0.3792, 0.4493], ["O", 0.3287, 0.8617, 0.7708], ["Zn", 0.9208, 0.5534, 0.4327], ["O", 0.3124, 0.641, 0.2239], ["Zn", 0.4507, 0.83, 0.6042], ["Zn", 0.3054, 0.2453, 0.7057], ["Ti", 0.4834, 0.2424, 0.4176], ["Zn", 0.8937, 0.6687, 0.6496], ["Zn", 0.6609, 0.6107, 0.2544], ["Zn", 0.6874, 0.705, 0.7996], ["Zn", 0.3312, 0.8803, 0.3832], ["O", 0.1589, 0.8916, 0.3552], ["O", 0.682, 0.0369, 0.812], ["O", 0.0244, 0.9079, 0.2707], ["O", 0.4749, 0.0742, 0.3832], ["O", 0.016, 0.4307, 0.6832], ["Zn", 0.6486, 0.1684, 0.7773], ["Zn", 0.1841, 0.2537, 0.3956], ["O", 0.7128, 0.9791, 0.3529], ["Zn", 0.0439, 0.0915, 0.2612], ["Zn", 0.2839, 0.2186, 0.5934], ["O", 0.1794, 0.08, 0.7448], ["Zn", 0.1748, 0.9858, 0.5304], ["O", 0.0492, 0.4421, 0.2832], ["Zn", 0.3577, 0.5203, 0.6563], ["O", 0.7901, 0.7117, 0.2], ["Zn", 0.5814, 0.5923, 0.461], ["O", 0.5329, 0.6457, 0.5272], ["O", 0.876, 0.6265, 0.4855], ["O", 0.5241, 0.7107, 0.8138], ["O", 0.9157, 0.9167, 0.8858], ["O", 0.9754, 0.4744, 0.5774], ["Zn", 0.3514, 0.2644, 0.2471], ["O", 0.5987, 0.7402, 0.2754], ["Zn", 0.5052, 0.1344, 0.662], ["Zn", 0.6656, 0.763, 0.6733], ["O", 0.8603, 0.7145, 0.5765], ["O", 0.7246, 0.7998, 0.4585], ["O", 0.0884, 0.7323, 0.6558], ["Ti", 0.9728, 0.7913, 0.3293], ["Zn", 0.787, 0.9882, 0.7683], ["Zn", 0.2102, 0.8952, 0.6209], ["Ti", 0.9433, 0.0807, 0.4844], ["O", 0.8671, 0.9678, 0.5487], ["Zn", 0.1182, 0.5817, 0.2273], ["O", 0.8337, 0.3597, 0.7797], ["Zn", 0.1726, 0.3637, 0.2904], ["O", 0.7361, 0.2721, 0.3179], ["O", 0.8682, 0.829, 0.6701], ["O", 0.099, 0.191, 0.3302], ["O", 0.9599, 0.6087, 0.3662], ["O", 0.3427, 0.3584, 0.8101], ["O", 0.1613, 0.5172, 0.799], ["Zn", 0.8447, 0.0428, 0.8647], ["O", 0.6218, 0.4197, 0.5738], ["Zn", 0.7213, 0.9269, 0.2799], ["Zn", 0.1972, 0.7131, 0.8157], ["Zn", 0.9891, 0.3402, 0.8043], ["O", 0.7698, 0.4686, 0.6595], ["Zn", 0.7775, 0.4612, 0.337], ["Ti", 0.5078, 0.3695, 0.7886], ["Ti", 0.7757, 0.0675, 0.5715], ["O", 0.2089, 0.58, 0.5081], ["O", 0.5893, 0.3735, 0.3693], ["Zn", 0.855, 0.5321, 0.8049], ["O", 0.8866, 0.8639, 0.3629], ["Zn", 0.162, 0.1792, 0.807], ["O", 0.5374, 0.4122, 0.268], ["O", 0.3101, 0.6407, 0.6138], ["O", 0.0434, 0.9681, 0.4798], ["O", 0.4896, 0.1937, 0.7908], ["O", 0.9813, 0.1353, 0.4219], ["Zn", 0.585, 0.2509, 0.2705], ["O", 0.1745, 0.8044, 0.5437], ["O", 0.7357, 0.2877, 0.2212], ["O", 0.6754, 0.9408, 0.9035], ["Zn", 0.8688, 0.2703, 0.2688], ["O", 0.189, 0.264, 0.232], ["O", 0.2163, 0.3514, 0.693], ["H", 0.3416, 0.5936, 0.2011], ["H", 0.7066, 0.2248, 0.1935], ["H", 0.8705, 0.4657, 0.2033], ["H", 0.7988, 0.803, 0.1966], ["H", 0.8507, 0.8523, 0.9096], ["H", 0.225, 0.0325, 0.8701], ["H", 0.3181, 0.7512, 0.9008], ["H", 0.6561, 0.9993, 0.9248]]}, "definitions": "The barrier for holes is the channel's valence edge less the insulator's, and that for electrons is the insulator's conduction edge less the channel's. By our own rule, the glass's valence edge passes over one filled level for every 20 anions, which in oxides usually puts it 0.2 to 0.7 eV under the highest, and with nitrogen can put it further. Its conduction edge passes over up to as many empty levels that are spread over fewer than ten atoms.", "run_times": ["r²SCAN and HSE06 on the channel in our DFT code, 2 runs (3 to 12 atoms): 8 to 30 s each on 16 vCPUs (AMD EPYC, Intel Xeon).", "melt, quench and vibrations of the glass with PET-MAD, 6 runs (134 atoms): 3,195 to 3,720 s each on 4 vCPUs (AMD EPYC).", "r²SCAN relaxation of the glass in our DFT code, 6 runs (134 atoms): 201 to 1,244 s each on 16 vCPUs (AMD EPYC).", "levels of the glass in our DFT code, once with HSE06 and twice with dielectric-dependent PBE0, 6 runs (134 atoms): 561 to 861 s each on 16 vCPUs (AMD EPYC).", "melt and quench of the film with PET-MAD, 16 runs (159 atoms): 2,853 to 3,255 s each on 4 vCPUs (AMD EPYC).", "relaxation of the sheet on the film with PET-MAD and D3, 16 runs (195 atoms): 641 to 997 s each on 4 vCPUs (AMD EPYC).", "r²SCAN+rVV10 relaxation of the stack in our DFT code, 16 runs (195 atoms): 71 to 270 s each on 16 vCPUs (AMD EPYC, Intel Xeon)."]}